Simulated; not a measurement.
{"film": "amorphous Sn–Zn oxide (Sn:Zn = 1:2)", "defect": "an oxygen vacancy", "series": "Oxygen vacancies in amorphous Sn–Zn oxide (Sn:Zn = 1:2), from site to site", "method": "Plane-wave PAW DFT in our DFT code, at the one k-point (¼, ¼, ¼) and at the film's own fixed lattice. r²SCAN found the structures, with the middle of a smooth cutoff at 330 eV in the searches and then at 540 eV. HSE06, DD-PBE0 and HISS are single points at those structures, at 510 eV. DD-PBE0 has 1/ε∞ = 0.269 of exact exchange, by the film's calculated ε∞, and HISS is a double range-separated hybrid. An even number of electrons was relaxed without spin, and then tested for a lower magnetic state in r²SCAN, but in the hybrids only at saddles with a narrow gap. \"HSE06, relaxed\" is no single point, but has each structure converged again in HSE06. At each charge DFT relaxed starting structures about the site, and for a full shell that stayed there a learned potential proposed more. The lowest form at the site was taken, which needn't be the lowest in the cell. Where hops were searched, it then settled, step by step, into any lower minimum that it reaches with its electrons kept, either over less than 0.2 eV or, if that minimum is no hop away, by a way no higher than its lowest hop. Values are for the settled form unless they say otherwise. A vacancy lies at that O site of the perfect film which is left over when all O are matched to those by the least movement, so it can move while trapped electrons stay on some of the same metals. An ionised one often settles at another site, and its main level then includes that move. Annealing, which wasn't done, would let an ionised one find lower sites and the glass close up further about it, and so raise its levels. Where no other start held two electrons, some moved metals or an O by 1 to 3 Å to make room for them, and how fast such a form arises is unknown. A formation energy has the Fermi level at the conduction edge, counts O from ½O₂ and H from ½H₂ at rest, and has Kumagai and Oba's correction for a charge's images. A level (q/q′) is the Fermi level at which those charges tie. Levels are counted from the same method's conduction edge in the perfect cell, with its atoms at rest, so a negative one is in the gap and a positive one in the band. That edge is at Γ, from a 2×2×2 mesh. Electrons that spread over more than a quarter of the atoms are the band's, and give no value. Atoms' shares and charges, lengths and harmonic wavenumbers are r²SCAN's. A free energy adds the ideal gas and three modes for each atom that comes or goes, and no other change in the film's vibrations or edges. To see whether the glass itself had relaxed, each full shell's form was undone, with any missing O put back in the best of up to 25 holes. A form one hop away wasn't, and may include such a gain. It's the end of one of the lowest few hops, and others may end lower. A metal counts as bonded to O and to H within 2.6 and 2.35 Å for Sn and 2.5 and 2.25 Å for Zn. A bond to O is broken or made if it passes that by 0.15 Å on both sides. Coordinates are in Å from the O, the vacant site, the H or the middle of two H.", "film's_making": "The film is modelled by 6 cubic and periodic cells of 154 atoms, with no surface and no hydrogen of their own. They're fully oxidised (Sn at +4, Zn at +2), so no cation dopes them, and they have no carriers. A learned potential cooled each from a melt, at 30 K/ps from 1,900 to 700 K, at no pressure. Its cations began mixed at random, and cells so small can't show whether they would separate. 1 more of this film's cells was dropped for beginning to crystallise. r²SCAN relaxed the cells to zero pressure, though a cube keeps a shear stress, mostly of 1 to 2 GPa, and aged them: it put a vacancy (neutral, and +2) or a proton at each O, or a hydride beside each metal atom, relaxed, undid that and relaxed again, and kept forms that were over 0.04 eV lower with no O–O or metal–metal bond. A wider search can still find lower ones. A sputtered or ALD film isn't made so, and its structure may differ.", "known_errors": "A random sample of defects was repeated, across some tens of amorphous oxides of In or Sn with various other cations. At the same structures, 34 r²SCAN levels differed in VASP by 0.03 eV, and 70 formation energies by 0.05 (root mean squares; 2 and 4% of the gap). From each method's conduction edge, 136 levels lay on average 0.53 eV higher in r²SCAN than in the RPA with G₀W₀'s edge, and 0.38 higher in HSE06 (20 and 14% of G₀W₀'s gap). DD-PBE0's and HISS's differed from the RPA's by 2 and 4% of it (root mean squares), though their gaps are 19 and 23% wider. None of those was a one-electron level, or that of a hydroxyl's own search. The following tests are of the same methods in amorphous In–Ga–Zn oxides, and not in this film. At 34 sites r²SCAN's search was repeated with twice the effort and another seed. Of their 60 forms, 49 kept their energy within 0.05 eV. Seven came out lower, by up to 0.4 eV (about 30% of r²SCAN's gap), and four higher, by up to 0.75. Forms in five compositions were relaxed again in cells eight times as large, in r²SCAN at the lower cutoff and with no new search. Some bare vacancies then gave their electrons to the band, and fell by 0.4 to 1.5 eV (30% of r²SCAN's gap or more), so the small cell can hold forms that a film wouldn't. They were all three neutral ones whose filled level lay within 0.3 eV of the conduction edge, three of 13 from there to 0.7, and seven of nine at +1 within 0.6, but none of 13 deeper forms. With electrons kept at the defect, 39 levels moved by 0.05 eV (root mean square; 4% of that gap), and 81 formation energies by 0.06, but 20 others, in which more than five atoms move over 0.5 Å, by 0.18 (15%). Where the ionised vacancy barely stays at its site, how far it settles depends on the search. ", "lab_check": "Nothing that this method gives for defects in this film has been checked against measurements. Against six measured amorphous oxides with Sn or Mg, HSE06's gaps were on average 31% too narrow, and HISS's and DD-PBE0's 12 and 15% off (root mean squares). What follows is of the same method in oxides of In, Ga and Zn alone. We found no measured thermodynamic level or formation energy of this defect in an amorphous film, so those and their trends with composition are unchecked. In crystalline ZnO, each method makes the vacancy deep, with no stable +1 charge, as is observed. Its filled level's depth there was 32% (1.0 eV) less than its absorption peak's energy in HSE06, which misses our bar of 0.8 eV, and 9 to 11% less in DD-PBE0 and HISS. With no bar set, 53 neutral vacancies' filled levels in amorphous InGaZnO₄ were compared with the mean optical depths of states in two sorts of transistor, which were put down to vacancies only by comparison with DFT. On average HSE06's were 17 and 31% too shallow, DD-PBE0's 36 and 13% too deep, and HISS's within 15%. HSE06's gap of amorphous InGaZnO₄ is 21% under measured ones, and DD-PBE0's and HISS's are 8 to 9% over.", "cell": {"atoms": "Sn22 Zn44 O88", "side_Å": 12.42, "film's_density_g/cm³": 5.98}, "site": "cell 6, site 147 (SnZn3), an O that was chosen at random, apart from its cell's others", "that_O_in_the_perfect_film": {"its_metals_(and_how_many_O_each_has)": "Zn at 1.92 Å (4 O), Zn at 1.99 Å (4 O), Sn at 2.10 Å (6 O), Zn at 2.39 Å (5 O)", "Bader_charge_e": -1.29, "electron's_potential_energy_over_the_mean_at_O_eV": 0.07, "atoms_within_3.5_Å_xyz": "O 0.00 0.00 0.00; Zn -1.43 -0.68 1.09; Zn -0.03 -1.12 -1.64; Sn 2.01 -0.40 0.49; Zn -1.11 2.10 0.28; O 1.75 -1.79 -0.97; O 0.55 2.76 -0.57; O -2.70 0.85 0.75; O 2.67 1.12 -0.75; O 2.35 1.13 1.79; O 1.74 -1.66 2.09; O -1.05 -0.69 3.01; O -0.14 2.52 2.06; O -1.09 -2.84 -1.51; O -0.66 -0.38 -3.36; O -2.20 -2.40 1.28; Sn 1.71 2.87 1.05"}, "cell's_gap_eV": {"r²SCAN": 1.21, "HSE06": 2.34, "DD-PBE0": 3.22, "HISS": 3.26, "HSE06, relaxed": 2.4}, "calculated_static_permittivity_in_the_correction": 14.5, "charges": [{"charge": "+2", "starting_structures": "29, of which 2 went to another place or bonding", "has_settled_at_another_O_site": {"its_metals_(and_how_many_O_each_has)": "Zn at 1.95 Å (4 O), Zn at 1.97 Å (4 O), Sn at 2.04 Å (6 O), Zn at 2.24 Å (5 O)", "Bader_charge_e": -1.31, "electron's_potential_energy_over_the_mean_at_O_eV": 0.44}, "from_the_chosen_site_Å": 3.26, "film's_change": {"furthest_move": "O by 3.24 Å", "move_over_0.5_Å": "1 O and 1 Zn", "bonds_broken": "1 Sn–O and 4 Zn–O", "bonds_made": "1 Sn–O and 2 Zn–O"}, "atoms_within_3.5_Å_xyz": "Zn 0.75 2.03 0.36; Zn -0.51 0.09 -2.23; Sn 1.73 -1.17 0.98; Zn -1.53 -1.80 0.26; O 1.95 0.79 1.15; O -1.11 -1.53 -1.64; O 0.33 -2.44 0.49; O -1.08 2.04 1.05; Zn -0.99 0.62 2.57; O -2.38 -0.62 1.58; O 0.43 -0.97 2.74; O 2.86 -1.03 -0.78; O 1.10 0.66 -2.96; Zn -2.34 2.18 -0.56; O -1.65 1.64 -2.32", "formation_energy_eV": {"r²SCAN": 3.06, "HSE06": 3.32, "DD-PBE0": 4.11, "HISS": 4.3, "HSE06, relaxed": 3.41}, "of_which_the_images'_correction_in_r²SCAN_eV": 0.44, "formation_energy_at_the_chosen_site,_before_it_settles_eV": {"r²SCAN": 3.9, "HSE06": 4.19, "DD-PBE0": 4.98, "HISS": 5.2, "HSE06, relaxed": 4.27}}, {"charge": "+1", "starting_structures": "4, of which 1 gave electrons to the conduction band", "trapped_electrons": {"of_the_highest_filled_level": "Zn with 3 O has 23% (and gains 0.33 e), Zn with 3 O has 18% (and gains 0.21 e)", "closest_of_those_metals": "Zn–Zn at 2.92 Å, against 3.10 in the perfect film"}, "film's_change": {"furthest_move": "Zn by 0.86 Å", "move_over_0.5_Å": "1 Zn", "bonds_broken": "1 Zn–O", "bonds_made": "1 Zn–O"}, "trapped_electrons'_Kohn–Sham_level_eV": {"r²SCAN": -0.56, "HSE06": -1.06, "DD-PBE0": -1.86, "HISS": -1.59, "HSE06, relaxed": -1.08}, "formation_energy_eV": {"r²SCAN": 4.09, "HSE06": 4.18, "DD-PBE0": 4.61, "HISS": 4.94, "HSE06, relaxed": 4.23}, "of_which_the_images'_correction_in_r²SCAN_eV": 0.11}, {"charge": "0", "starting_structures": "37", "trapped_electrons": {"of_the_highest_filled_level": "Zn with 3 O has 20% (and gains 0.53 e), Zn with 3 O has 17% (and gains 0.38 e), Sn with 5 O has 7% (and gains 0.29 e)", "closest_of_those_metals": "Zn–Zn at 2.57 Å, against 3.10 in the perfect film"}, "film's_change": {"furthest_move": "Zn by 0.80 Å", "move_over_0.5_Å": "1 Zn", "bonds_broken": "1 Zn–O", "bonds_made": "1 Zn–O"}, "atoms_within_3.5_Å_xyz": "Zn -1.12 -0.65 0.89; Zn -0.14 -1.09 -1.44; Sn 2.05 -0.46 0.51; Zn -1.23 2.23 0.36; O 0.51 2.50 -0.52; O 1.72 -1.82 -0.96; O -2.62 0.85 0.75; O 2.69 1.01 -0.79; O -0.94 -0.68 2.86; O 2.27 1.14 1.77; O 1.85 -1.67 2.16; O -0.20 2.56 2.12; O -2.13 -2.31 1.21; O -0.64 -0.40 -3.30; O -1.13 -2.86 -1.53", "trapped_electrons'_Kohn–Sham_level_eV": {"r²SCAN": -0.66, "HSE06": -1.21, "DD-PBE0": -2.01, "HISS": -1.72, "HSE06, relaxed": -1.27}, "formation_energy_eV": {"r²SCAN": 3.88, "HSE06": 3.77, "DD-PBE0": 3.83, "HISS": 4.25, "HSE06, relaxed": 3.76}, "a_lower_form_one_hop_away": {"hop": "the vacancy moves", "barrier_in_r²SCAN_eV": 0.7, "formation_energy_eV": {"r²SCAN": 3.51, "HSE06": 3.38, "DD-PBE0": 3.44, "HISS": 3.86, "HSE06, relaxed": 3.36}}}], "level_(+2/0)_from_the_conduction_edge_eV": {"r²SCAN": 0.41, "HSE06": 0.23, "DD-PBE0": -0.14, "HISS": -0.02, "HSE06, relaxed": 0.18}, "that_level_with_the_lower_forms_one_hop_away_eV": {"r²SCAN": 0.22, "HSE06": 0.03, "DD-PBE0": -0.33, "HISS": -0.22, "HSE06, relaxed": -0.02}, "stable_charge_at_the_conduction_edge,_before_any_hop": {"r²SCAN": "+2", "HSE06": "+2", "DD-PBE0": "0", "HISS": "0", "HSE06, relaxed": "+2"}, "those_methods_agree_on_it": false, "levels_with_every_charge_at_the_chosen_site_eV": {"(+2/0)": {"r²SCAN": -0.01, "HSE06": -0.21, "DD-PBE0": -0.57, "HISS": -0.47, "HSE06, relaxed": -0.25}, "(+2/+1)": {"r²SCAN": 0.18, "HSE06": -0.01, "DD-PBE0": -0.37, "HISS": -0.27, "HSE06, relaxed": -0.04}, "(+1/0)": {"r²SCAN": -0.21, "HSE06": -0.41, "DD-PBE0": -0.78, "HISS": -0.68, "HSE06, relaxed": -0.46}}, "correlation_energy_U_there,_the_second_electron's_level_less_the_first's_eV": {"r²SCAN": -0.39, "HSE06": -0.4, "DD-PBE0": -0.41, "HISS": -0.42, "HSE06, relaxed": -0.42}, "notes": ["At charge +1, in r²SCAN, the highest filled level lies over the conduction edge or within 0.6 eV of it, so in a larger cell the band may take its electrons.", "In relaxed HSE06, the other charge is the stable one after that hop."], "note_on_the_runs": "A run of rough relaxations has up to four, with the time of all and the steps of the longest.", "run_times": ["rough r²SCAN relaxations of a search, in our DFT code, 26 runs (153 to 154 atoms): 71 to 1,255 s each on 4 vCPUs (AMD EPYC, Intel Xeon).", "relaxations with a learned potential, and not DFT, 2 runs (153 atoms): 7 to 9 s each on one shared H100.", "r²SCAN relaxation and single point, in our DFT code, 7 runs (153 to 154 atoms): 129 to 1,305 s each on 8 vCPUs (AMD EPYC, Intel Xeon).", "single points in HSE06, DD-PBE0, HISS, with the search for lower states, in our DFT code, 5 runs (153 to 154 atoms): 36 to 158 s each on one H100.", "HSE06 relaxation and single point, in our DFT code, 5 runs (153 to 154 atoms): 22 to 51 s each on one H100.", "the molecule O₂ in each method, in our DFT code (2 atoms): 188 s on 8 vCPUs (Intel Xeon).", "r²SCAN force constants by finite differences, in our DFT code (154 atoms): 203 s on 8 vCPUs (AMD EPYC).", "single points in r²SCAN, HSE06, DD-PBE0, HISS, with the search for lower states, in our DFT code (154 atoms): 2,787 s on 32 vCPUs (AMD EPYC).", "single points in HSE06, with the search for lower states, in our DFT code (154 atoms): 1,422 s on 32 vCPUs (AMD EPYC)."]}